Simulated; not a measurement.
{"formula": "Ca6Si2Sb", "space_group": "Immm", "property": "plasma frequency and Fermi velocity", "method": {"name": "r²SCAN", "program": "The DFT code and BoltzTraP2 26.3.1", "known_error": "In our tests on 28 metals, its plasma frequencies missed the measured ones by 13% in the median and were mostly too high, most of all in the magnets Fe and FeSn, at 1.7 and 2.6 times the measured."}, "notes": ["BoltzTraP2 interpolated the bands from 200 irreducible k-points. The sums over the Fermi surface are at 300 K, without spin–orbit coupling. The plasma frequency is Drude's, unscreened. All electrons are taken to have one mean free path λ, which isn't calculated. Correlations that make electrons heavier are left out."], "values": {"plasma_frequency_eV": 0.9, "rms_fermi_velocity_1e5_m_per_s": 1.77, "resistivity_times_mean_free_path_1e-16_ohm_m2": 115, "lowest_plasma_frequency_eV": 0.86, "highest_plasma_frequency_eV": 0.93, "resistivity_times_mean_free_path_along_best_axis_1e-16_ohm_m2": 108, "resistivity_times_mean_free_path_along_worst_axis_1e-16_ohm_m2": 120}, "structure": {"cell": {"a": 9.655, "b": 10.211, "c": 10.737}, "sites": [["Ca", "8l", 0, 0.2822, 0.2331], ["Ca", "8m", 0.2032, 0, 0.1787], ["Ca", "8n", 0.2736, 0.3125, 0], ["Si", "4g", 0, 0.1208, 0], ["Si", "4i", 0, 0, 0.3895], ["Sb", "2b", 0, 0.5, 0.5], ["Sb", "2d", 0.5, 0, 0.5]], "relaxed_in": "r²SCAN", "starting_structure": "a calculated one from the Alexandria database"}, "ground_state": {"method": "r²SCAN", "program": "dft", "energy_above_hull_meV_per_atom": 89, "magnetic_order": "none"}, "notes_on_the_results": {"notes": ["The plasma frequency is 0.93 eV along b, 0.91 along a and 0.86 along c, with a root mean square of 0.90. On their own k-mesh, these sums have 0.29 states per eV and atom at the Fermi level.", "The resistivity times λ is 108 × 10⁻¹⁶ Ω m² along a, 119 along b and 120 along c, with a harmonic mean of 115."]}, "run_times": {"this_property": ["r²SCAN single point with band energies, 5 runs (18 atoms, 96 k-points): from 15 s (bands at 38 k-points) to 50 s (bands at 320 k-points) on 16 vCPUs, summing to 2.5 min.", "BoltzTraP2, band interpolation and Boltzmann transport, 3 runs (18 atoms, 6 bands): from 2 s (74 irreducible k-points) to 3 s (200 irreducible k-points) on 4 vCPUs (AMD EPYC), summing to 8 s.", "Together these used 41 vCPU-minutes."]}}